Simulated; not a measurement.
{"series": "Capture at the levels of Si_Al in θ-Al₂O₃", "what_changes": "the charge", "about": "These values are gathered from the members' own records, and the series may have further members that aren't given here. A pair of members is compared in the methods that have both. The methods disagree on it if two put it in opposite orders, each by more than any stated margin, and it's otherwise too close to tell if one is within that margin. Signs are counted likewise. A percentage is null where the mean size is within the margin. Agreement between methods doesn't show that they're right.", "quantities": [{"quantity": "the level above the valence band, in eV", "methods_and_checks": ["DFT, in supercells of 120 to 224 sites, with the screened hybrid HSE06, r²SCAN with 1/ε∞ of exact exchange (DD-r²SCAN), the middle-range hybrid HISS and plain r²SCAN. Each has its own band edges and its own curves, along the line between the two charges' minima. A small v is a vacancy. HSE06's levels passed their lab check, missing 55 measured ones, mostly in Si, Ge and GaN, by 0.13 eV on average (10% of the gap), while HISS's and r²SCAN's failed it. HSE06's differences within a host missed by 0.14 eV, nearly their own mean size, its only three in oxides were about 0.4 eV too shallow, and no gate oxide or silicon nitride was checked."], "members": [{"member": "(+1/0)", "note": "It lies on site 1 of Al's 2 kinds (4 O at a mean 1.77 Å in the crystal). 0 is never the stable charge.", "HSE06": 6.26, "DD-r²SCAN": 7.5, "HISS": 7.11, "r²SCAN": 5.35}, {"member": "(0/-1)", "note": "It lies on site 1 of Al's 2 kinds (4 O at a mean 1.77 Å in the crystal). 0 is never the stable charge. Its own record has further notes.", "HSE06": 6.12, "DD-r²SCAN": 7.55, "HISS": 7.0, "r²SCAN": 5.39}], "agreement": {"margin": 0.03, "all methods": {"on_each_member's_sign": {"agree": 2, "disagree": 0}, "on_each_pair's_order": {"agree": 0}}, "DD-r²SCAN against HSE06": {"on_each_member's_sign": {"agree": 2, "disagree": 0}, "on_each_pair's_order": {"agree": 0}, "mean_difference": 1.33, "mean_absolute_difference_as_percent_of_the_mean_size": 21.6, "mean_absolute_difference_in_changes_between_members_as_percent_of_their_mean_size": 135.7}, "HISS against HSE06": {"on_each_member's_sign": {"agree": 2, "disagree": 0}, "on_each_pair's_order": {"disagree": 0}, "mean_difference": 0.865, "mean_absolute_difference_as_percent_of_the_mean_size": 14.0, "mean_absolute_difference_in_changes_between_members_as_percent_of_their_mean_size": 21.4}, "r²SCAN against HSE06": {"on_each_member's_sign": {"agree": 2, "disagree": 0}, "on_each_pair's_order": {"agree": 0}, "mean_difference": -0.82, "mean_absolute_difference_as_percent_of_the_mean_size": 13.2, "mean_absolute_difference_in_changes_between_members_as_percent_of_their_mean_size": 128.6}}}, {"quantity": "the mean of the two charges' relaxation energies, in eV", "methods_and_checks": ["DFT, in supercells of 120 to 224 sites, with the screened hybrid HSE06, r²SCAN with 1/ε∞ of exact exchange (DD-r²SCAN), the middle-range hybrid HISS and plain r²SCAN. Each has its own band edges and its own curves, along the line between the two charges' minima. A small v is a vacancy. These missed their lab check: 20 in HSE06, mostly in GaN, were too large by 0.17 eV on average (53% of their mean), as an offset and not a factor, though changes within a host were good to 28%."], "members": [{"member": "(+1/0)", "note": "It lies on site 1 of Al's 2 kinds (4 O at a mean 1.77 Å in the crystal). 0 is never the stable charge. HSE06's, DD-r²SCAN's, HISS's and r²SCAN's rest on an extended curve.", "DD-r²SCAN": 2.76, "HISS": 2.79, "r²SCAN": 2.6}, {"member": "(0/-1)", "note": "It lies on site 1 of Al's 2 kinds (4 O at a mean 1.77 Å in the crystal). 0 is never the stable charge. Its own record has further notes. HSE06's and r²SCAN's rest on an extended curve.", "HSE06": 1.77, "DD-r²SCAN": 1.93, "HISS": 1.97, "r²SCAN": 1.65}]}, {"quantity": "the classical barrier to capturing an electron, in eV, where the level is in the gap and the curves give one under 2.5", "methods_and_checks": ["DFT, in supercells of 120 to 224 sites, with the screened hybrid HSE06, r²SCAN with 1/ε∞ of exact exchange (DD-r²SCAN), the middle-range hybrid HISS and plain r²SCAN. Each has its own band edges and its own curves, along the line between the two charges' minima. A small v is a vacancy. These missed their lab check: half of 16 in HSE06 were 0.12 to 2.3 eV where the measured activation energy is under 0.09, so a high one doesn't show that the real capture is slow."], "members": [{"member": "(+1/0)", "note": "It lies on site 1 of Al's 2 kinds (4 O at a mean 1.77 Å in the crystal). 0 is never the stable charge. HSE06's, DD-r²SCAN's, HISS's and r²SCAN's rest on an extended curve."}, {"member": "(0/-1)", "note": "It lies on site 1 of Al's 2 kinds (4 O at a mean 1.77 Å in the crystal). 0 is never the stable charge. Its own record has further notes.", "DD-r²SCAN": 0.09}]}, {"quantity": "the classical barrier to capturing a hole, in eV, where the level is in the gap and the curves give one under 2.5", "methods_and_checks": ["DFT, in supercells of 120 to 224 sites, with the screened hybrid HSE06, r²SCAN with 1/ε∞ of exact exchange (DD-r²SCAN), the middle-range hybrid HISS and plain r²SCAN. Each has its own band edges and its own curves, along the line between the two charges' minima. A small v is a vacancy. These missed their lab check: half of 16 in HSE06 were 0.12 to 2.3 eV where the measured activation energy is under 0.09, so a high one doesn't show that the real capture is slow."], "members": [{"member": "(+1/0)", "note": "It lies on site 1 of Al's 2 kinds (4 O at a mean 1.77 Å in the crystal). 0 is never the stable charge."}, {"member": "(0/-1)", "note": "It lies on site 1 of Al's 2 kinds (4 O at a mean 1.77 Å in the crystal). 0 is never the stable charge. Its own record has further notes. HSE06's is over 2.5."}]}]}